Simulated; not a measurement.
{"formula": "La2ZnTiO6", "space_group": "P2_1/c", "property": "point defect", "of": {"defect": "Al on Zn's site"}, "method": {"name": "r²SCAN supercell at one k-point, searched from several starting structures in PBEsol, corrected for its size, and set against HSE06's band edges", "program": "VASP 6.6.1, with our DFT code for the band edges and the permittivity, and pydefect 0.10.1 for the correction", "known_error": "Twenty donors' levels were 0.15 eV from measured ones on average, but the seven deeper than 0.1 eV were 0.4 off and the worst 1.4; formation energies were 0.5 eV off for Schottky and Frenkel pairs, nearly all in halides, and a like calculation of neutral oxygen vacancies was 0.8 eV off."}, "notes": ["Charges from +1 to −1 were calculated, in a supercell of 80 atoms whose images lie 11.1 Å apart. There, at one mean-value k-point, away from Γ, VASP relaxed ten defect structures with PBEsol, and then, with r²SCAN, the best at each charge that the defect held. A relaxation stops, often at its first step in the second functional, once it is predicted to gain under 4 meV more in the first or 8 meV in the second, and that gain is counted. One that runs out of steps may have up to 50 meV left. The size correction (after Kumagai and Oba) uses a static permittivity of 37 to 40 by axis.", "Only the nearest neighbours are listed, so longer bonds may be left out. In such a compound of Ti, HSE06's gap may be too wide as well as too narrow, and the levels' depths err with it. The edges' error also passes into the formation energies of charged states, and of those with a shallow or localised carrier.", "The remaining notes are on the crystal's structure and ground state.", "In a wide-gap oxide of Ti, V, Nb, Ta, Mo or W, the gap in r²SCAN is typically 0 to 15% below the measured edge of absorption, by our tests."], "caution": "Some of these results are doubtful; see the notes after them.", "values": {"host_band_gap_eV": 4.69, "stable_charges": [1], "further_charges_may_be_stable": true, "transition_levels": [], "formation_energy_with_fermi_level_at_valence_band_top_eV": {"+1": -2.8}, "formation_energy_with_fermi_level_in_mid_gap_eV": -0.45, "growth_for_these_energies": {"favours_the_defect": "most", "chemical_potentials_from_elements_at_0_K_eV": {"Al": -3.73, "Zn": 0.0}, "in_equilibrium_with": ["elemental Zn", "solid La₂TiO₅ from the Materials Project", "solid LaAlO₃ from the Materials Project", "solid La₂Ti₂O₇ from the Materials Project"]}}, "structure": {"cell": {"a": 5.568, "b": 5.629, "c": 9.651, "beta": 125.17}, "sites": [["La", "4e", 0.2572, 0.0387, 0.7492], ["Zn", "2a", 0, 0, 0], ["Ti", "2d", 0.5, 0, 0.5], ["O", "4e", 0.1773, 0.0205, 0.2588], ["O", "4e", 0.2628, 0.7023, 0.0421], ["O", "4e", 0.3433, 0.2192, 0.0446]], "relaxed_in": "r²SCAN", "starting_structure": "a measured one from the Crystallography Open Database"}, "ground_state": {"method": "r²SCAN", "program": "our DFT code", "energy_above_hull_meV_per_atom": 0, "magnetic_order": "none"}, "notes_on_the_results": {"notes": ["Aligned by the mean electrostatic potential, HSE06's valence-band top lies 0.79 eV below r²SCAN's, and its conduction-band bottom 0.55 eV above r²SCAN's, whose gap is 3.35 eV with the supercell's settings. Unless it is said below, a deep level stays put while those edges move, so its depth changes by that edge's shift.", "It isn't known whether the defect can turn negative.", "At a charge of +1, it has 6 O at 1.95 to 1.97 Å, where Zn had 6 O at 2.10 Å. At a charge of 0 the defect has the localised electron. 80% of its orbital is on one Ti. The Ti's 6 bonds to O, of 1.94 to 2.07 Å, lengthen by between 0.04 and 0.09 Å.", "The following capture's numbers are only for information, and aren't settled, since the energy of one of its two charges isn't. At a charge of 0 the defect can capture a hole from the valence-band top, which frees 3.94 eV. The atoms then move, by 2.2 amu^½ Å in mass-weighted distance, and give 0.81 eV to phonons, so the emission peaks at 3.12 eV. Of that relaxation, 0.30 eV is the correction for the cell's size, mostly for the ions' polarisation beyond it. The motion and its forces are only those within the cell. By the forces that set off that motion, the phonons' mean energy is 69 meV, and so the Huang–Rhys factor is 12. That makes the band 0.56 eV wide at half its height in the cold, and 0.60 eV at 300 K. The two states' parabolas cross 3.0 eV up, which is the classical barrier to capture without light. Any error in HSE06's gap passes into these energies.", "At a charge of −1, r²SCAN's own state would be stable. It is left out, since this method can't put a further electron's energy on the same footing as the trapped first one's, so the defect may well turn negative.", "These further numbers aren't settled. A state at a charge of −1 isn't counted, since this method can't put a further, loosely held electron on the same footing as the trapped first one. If it is counted, then by r²SCAN's own states, at +1, 0 and −1, without the trapped one, (0/−1) lies 0.53 eV below the conduction-band bottom.", "An electron traps itself beside it by 0.75 eV, and in the perfect crystal by 0.64 eV, so the defect hardly binds it, and the energy and levels at a charge of 0 aren't counted.", "These numbers aren't settled, and are only for information. With the Fermi level at the valence-band top, the formation energy came out at 1.14 eV at a charge of 0. A localised carrier's energy is from an orbital of the distorted cell without it, and moves with its band edge from r²SCAN to HSE06. Counted from the valence-band top, the runs put the level (+1/0) at 3.94 eV.", "O₂ is taken as no richer than at 1000 K and 1 bar, and all else is at 0 K. With the Fermi level less than 2.80 eV above the valence-band top its energy is below zero, so it would form until it had pushed the Fermi level back."]}, "run_times": {"this_property": ["Our DFT code, r²SCAN single point (20 atoms, 36 k-points): 17 s on 4 vCPUs (AMD EPYC).", "Our DFT code, HSE06 single point with band energies (20 atoms, 24 k-points, bands at 5 k-points): 2.1 min on 16 vCPUs (AMD EPYC).", "Our DFT code, r²SCAN single point with band energies (20 atoms, 72 k-points, bands at 4 k-points): 25 s on 4 vCPUs (AMD EPYC).", "Our DFT code, r²SCAN DFPT Γ-point phonons, permittivity and Born charges with their ground state (20 atoms, 36 k-points, further k-points of its own for the field's response): 48 s on 16 vCPUs (AMD EPYC).", "pydefect, finite-size charge corrections, 15 runs: 2 to 4 s each on 4 vCPUs (Intel Xeon), summing to 33 s.", "Its runs, timed or not, include those on the perfect crystal, and any on an element, but not those behind its hull of competing phases."]}}